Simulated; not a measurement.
{"formula": "Zn4O(AsO4)2", "space_group": "P2_1/c", "property": "point defect", "of": {"defect": "Zn vacancy", "site": ["Zn", "4e", 0.295, 0.7428, 0.9578]}, "method": {"name": "r²SCAN supercell at one k-point, searched from several starting structures in PBEsol, corrected for its size, and set against HSE06's band edges", "program": "VASP 6.6.1, with our DFT code for the band edges and the permittivity, and pydefect 0.10.1 for the correction"}, "notes": ["At a charge of 0 or above, the vacancy's holes can bond the anions around it in many ways. So further starting structures brought those anions together, or moved one towards the empty site. The most promising new structures, if any, were also relaxed in r²SCAN, and count where it finds them clearly lower. A still lower one isn't ruled out.", "The remaining notes are on the crystal's structure and ground state.", "The gap of an oxide of Zn, Cd, In or tetravalent Sn in r²SCAN is often half the real one."], "caution": "Some of these results are doubtful; see the notes after them.", "values": {"host_band_gap_eV": 3.8, "stable_charges": [3, 2, 0, -1, -2], "transition_levels": [{"charges": "+3/+2", "above_valence_band_eV": 0.45, "below_conduction_band_eV": 3.36}, {"charges": "+2/0", "above_valence_band_eV": 0.66, "below_conduction_band_eV": 3.15}, {"charges": "0/-1", "above_valence_band_eV": 0.86, "below_conduction_band_eV": 2.94}, {"charges": "-1/-2", "above_valence_band_eV": 1.65, "below_conduction_band_eV": 2.15}], "formation_energy_with_fermi_level_at_valence_band_top_eV": {"+3": 2.41, "+2": 2.86, "+1": 4.26, "0": 4.17, "-1": 5.03, "-2": 6.68}, "formation_energy_with_fermi_level_in_mid_gap_eV": 2.88, "growth_for_these_energies": {"favours_the_defect": "most", "chemical_potentials_from_elements_at_0_K_eV": {"Zn": -2.18}, "in_equilibrium_with": ["O₂ gas at 1000 K and 1 bar", "solid Zn₇O₂(AsO₆)(AsO₄) (structure by analogy)", "solid Zn₃(AsO₄)₂ from the Materials Project"]}, "opposite_growth": {"chemical_potentials_from_elements_at_0_K_eV": {"Zn": -1.67}, "in_equilibrium_with": ["solid Zn₇O₂(AsO₆)(AsO₄) (structure by analogy)", "solid Zn₃(AsO₄)₂ from the Materials Project", "solid Zn₃As₂O₆ from the Materials Project"], "adds_to_formation_energy_eV": 0.5}, "unpaired_electrons": {"+3": 1, "+2": 0, "0": 0, "-1": 1, "-2": 0}, "capture_of_a_carrier": {"charge_before": -1, "captures": "electron", "zero_phonon_line_eV": 2.15, "relaxation_energy_eV": 0.64, "mean_phonon_energy_meV": 60, "huang_rhys_factor": 10.7, "classical_barrier_to_nonradiative_capture_eV": 0.89, "emission_peak_if_radiative_eV": 1.51, "emission_width_at_300_K_eV": 0.51}}, "structure": {"cell": {"a": 9.798, "b": 8.184, "c": 10.41, "beta": 120.9}, "sites": [["Zn", "4e", 0.0162, 0.1927, 0.0059], ["Zn", "4e", 0.295, 0.7428, 0.9578], ["Zn", "4e", 0.3457, 0.1816, 0.5226], ["Zn", "4e", 0.3986, 0.0207, 0.8453], ["As", "4e", 0.0013, 0.5166, 0.2146], ["As", "4e", 0.3431, 0.5048, 0.7348], ["O", "4e", 0.022, 0.0001, 0.1363], ["O", "4e", 0.055, 0.6572, 0.8867], ["O", "4e", 0.1053, 0.1709, 0.4043], ["O", "4e", 0.1931, 0.5725, 0.2838], ["O", "4e", 0.2604, 0.6631, 0.6154], ["O", "4e", 0.278, 0.1799, 0.1547], ["O", "4e", 0.3246, 0.5244, 0.8869], ["O", "4e", 0.4545, 0.0147, 0.6927], ["O", "4e", 0.4947, 0.1742, 0.0087]], "relaxed_in": "r²SCAN", "starting_structure": "a measured one from the Crystallography Open Database"}, "ground_state": {"method": "r²SCAN", "program": "our DFT code", "energy_above_hull_meV_per_atom": 0, "magnetic_order": "none"}, "notes_on_the_results": {"notes": ["Charges from +4 to −2 were calculated, in a supercell of 120 atoms whose images lie 10.4 Å apart. There, at one mean-value k-point, away from Γ, VASP relaxed 47 defect structures with PBEsol, and then, with r²SCAN, the best at each charge that the defect held. A relaxation stops, often at its first step in the second functional, once it is predicted to gain under 4 meV more in the first or 8 meV in the second, and that gain is counted. One that runs out of steps may have up to 50 meV left. The size correction (after Kumagai and Oba) uses a static permittivity of 8.8 to 14.5 by axis. Of three sites it is on the one that is lowest at a charge of −2, by 0.01 and 0.21 eV in PBEsol. Its other charges were started only there, and on another site its levels may differ. Of the four sites that Zn has, only three were calculated.", "Aligned by the mean electrostatic potential, HSE06's valence-band top lies 0.90 eV below r²SCAN's, and its conduction-band bottom 0.44 eV above r²SCAN's, whose gap is 2.46 eV with the supercell's settings. Unless it is said below, a deep level stays put while those edges move, so its depth changes by that edge's shift.", "The level (+2/0) takes more than one electron at once (negative U), and there the charge +1 lies 0.75 eV higher.", "At a charge of −2, its 5 nearest O (at first 1.99 to 2.19 Å away) move by 0.1 to 0.5 Å outwards. At a charge of −1, with one unpaired electron and 58% of the atoms' spin on one O, its 5 nearest O (at first 1.99 to 2.19 Å away) move by up to 0.5 Å outwards. At a charge of 0, its 5 nearest O (at first 1.99 to 2.19 Å away) move by up to 0.7 Å outwards and 0.5 Å inwards, and two O have formed a bond of 1.50 Å. At a charge of +2, one O atom nearby moves 2.7 Å, into the empty site, and then has 2 O at 1.46 Å. At a charge of +3, with one unpaired electron and 58% of the atoms' spin on two O, one O atom nearby moves 2.7 Å, into the empty site, and then has 2 O at 1.35 to 1.44 Å.", "At a charge of −1 the defect can capture an electron from the conduction-band bottom, which frees 2.15 eV. The atoms then move, by 2.0 amu^½ Å in mass-weighted distance, and give 0.64 eV to phonons, so the emission peaks at 1.51 eV. Of that relaxation, 0.27 eV is the correction for the cell's size, mostly for the ions' polarisation beyond it. The motion and its forces are only those within the cell. By the forces that set off that motion, the phonons' mean energy is 60 meV, and so the Huang–Rhys factor is 11. That makes the band 0.46 eV wide at half its height in the cold, and 0.51 eV at 300 K. The two states' parabolas cross 0.89 eV up, which is the classical barrier to capture without light. Any error in HSE06's gap passes into these energies. Stiff modes rule the phonons' mean energy, so the Huang–Rhys factor is a lower bound. In our tests in GaN, this method's emission peaks were 0.15 to 0.9 eV too low.", "With the Fermi level at the valence-band top, the formation energy is 4.19 eV at a charge of +4. By these runs that charge is never stable, and in a larger cell the defect may not keep it.", "O₂ is taken as no richer than at 1000 K and 1 bar, and all else is at 0 K. With the Fermi level less than 0.46 eV below the conduction-band bottom its energy is below zero, so it would form until it had pushed the Fermi level back.", "The level (+3/+2) lies inside r²SCAN's own valence band, and would leave the gap if it moved with that edge to HSE06's. The level (+2/0) lies inside r²SCAN's own valence band, and would leave the gap if it moved with that edge to HSE06's. By this method, the last hole at a charge of +3 and +2 is bound hardly more deeply, if at all, than one that traps itself in the perfect crystal, which gains 0.85 eV with its self-interaction avoided. So it may belong or pass to the host, and those charges may not be stable. Only the nearest neighbours are listed, so longer bonds may be left out. HSE06 often makes so wide a gap too narrow, by a few tenths of an eV or, in the widest, by over 2 eV, so levels may lie further from one edge or both than is given, and one just inside the true gap may be missed. The edges' error also passes into the formation energies of charged states, and of those with a shallow or localised carrier.", "Another form of this crystal is 1 meV per atom lower, so this one may be unstable to a distortion that this supercell can't hold."], "on_the_method": {"known_error": "This sort of defect wasn't checked systematically, but donors' levels deeper than 0.1 eV were 0.4 eV from measured ones on average, and anion vacancies' 0.6 eV; formation energies were 0.5 eV off for Schottky and Frenkel pairs, nearly all in halides, and a like calculation of neutral oxygen vacancies was 0.8 eV off."}}, "run_times": {"this_property": ["Our DFT code, r²SCAN single point (60 atoms, 16 k-points): 12 s on 16 vCPUs (AMD EPYC).", "Our DFT code, HSE06 single point with band energies (60 atoms, 20 k-points, bands at 1 k-point): 49 min on 32 vCPUs (AMD EPYC).", "Our DFT code, r²SCAN single point with band energies (60 atoms, 36 k-points, bands at 4 k-points): 19 s on 16 vCPUs (AMD EPYC).", "Our DFT code, r²SCAN DFPT Γ-point phonons, permittivity and Born charges with their ground state (60 atoms, 24 k-points, further k-points of its own for the field's response): 12 min on 16 vCPUs (AMD EPYC).", "pydefect, finite-size charge corrections, 41 runs: 2 to 5 s each on 4 vCPUs, summing to 2.1 min.", "Its runs, timed or not, include those on the perfect crystal, and any on an element, but not those behind its hull of competing phases."]}}